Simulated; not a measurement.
{"material": "an amorphous solid of 65.0% TeO₂, 15.0% Li₂O, 20.0% ZnO by moles", "nominal_atomic_percent": {"Li": 10.71, "O": 58.93, "Te": 23.21, "Zn": 7.14}, "how_its_cells_were_made": "The learned potential PET-MAD-S 1.6 cooled 6 melts of about 99 atoms (starting temperature 3400 to 3700 K) at 94 to 100 K/ps, with its pressure corrected to DFT's, to 45% of their starting temperature, and then to 300 K in a few ps. VASP, in r²SCAN+rVV10 without spin, then relaxed each glass's atoms and volume at 0 K. Springs kept the hot anions from pairing. So fast a quench leaves more disorder than a real glass has, and the composition may really crystallise or unmix.", "cells": 6, "density": {"method": "The volume that VASP's r²SCAN+rVV10 gave after the learned potential's quench.", "known_error": "It was 4% from the measured density (root mean square) in 45 oxide glasses and dense films.", "g_per_cm3": 5.0}, "thermal_conductivity": {"method": "Calculated by the harmonic theory of Allen and Feldman, in r²SCAN+rVV10 without spin, by our plane-wave PAW DFT code. That relaxed each cell's atoms again at its volume, to 0.003 eV/Å, and found its force constants by perturbation theory, at 500 eV and Γ. They were interpolated to 4×4×4 wavevectors, with the long-ranged forces of the Born charges. A mode's diffusivity sums its couplings to the others by the heat flux, and we gave that sum's delta function a Gaussian's standard deviation of 0.91 to 1 meV, which is four spacings of the lower half of the modes. The modes have Bose–Einstein statistics, and the structure is frozen at every temperature. Anharmonicity, the long free paths of sound waves, any electrons' heat and a film's interfaces are left out.", "known_error": "It usually reads low, and it failed its check on films. For about 55 bulk oxide glasses at room temperature, it gave a median 0.8 of the measured value, and 0.65 to 1.1 for eight in ten. About a quarter of those were measured as diffusivities, which we multiplied by our own heat capacities. For 19 oxide and nitride films the median was 0.8 too, but that range was 0.5 to 1.6, and it predicted the changes between one laboratory's films no better than assuming none. In–Zn and In–Ga–Zn oxides read 0.45 to 0.75, and no oxide of Hf or Zr could be checked. Other temperatures are nearly unchecked, and the cold values can be much lower still, as Si₃N₄'s was at 100 K.", "numerical_tests": "In tests on three to fourteen oxide cells each, other k-points, a higher cutoff or HSE06 moved the value at 300 K by under 2%. Twice the atoms moved Al₂O₃'s by 2%, and SiO₂'s by −1 ± 8%. VASP's force constants, with our own sum, agreed within 3% in two cells.", "cautions": ["Some of these results are doubtful; see the notes after them."], "at_300_k_w_per_m_k": 0.498, "its_standard_error_over_the_cells": 0.01, "by_cell_at_300_k_w_per_m_k": {"1": 0.539, "2": 0.49, "3": 0.474, "4": 0.507, "5": 0.519, "6": 0.461}, "thermal_diffusivity_at_300_k_mm2_per_s": 0.228, "by_temperature_w_per_m_k": {"100 K": 0.296, "150 K": 0.376, "200 K": 0.432, "250 K": 0.471, "300 K": 0.498, "400 K": 0.533, "500 K": 0.553, "600 K": 0.565}, "notes_on_the_results": {"cautions": ["In cell 3, some interpolated modes away from Γ are imaginary, and are left out."]}}, "minimum_thermal_conductivity": {"method": "Cahill and Pohl's formula, for comparison, with the speeds of sound from Voigt's averages of VASP's r²SCAN+rVV10 elastic constants. For those a learned potential proposed how the ions follow a strain.", "known_error": "For about 75 oxides and nitrides, the value at 300 K was a median 1.0 times the measured one, and 0.7 to 1.6 for eight in ten. Such cells' Young's moduli average about a fifth under the measured ones, so the speeds are probably a tenth low.", "longitudinal_and_transverse_speeds_km_per_s": [3.23, 1.78], "at_300_k_w_per_m_k": 0.6, "at_high_temperature_w_per_m_k": 0.63}, "thermodynamics": {"method": "Our harmonic sums over the same r²SCAN+rVV10 modes of our DFT code, at constant volume.", "known_error": "They weren't checked against measurements. They leave out anharmonicity, expansion, the glass transition and the configurational entropy.", "heat_capacity_j_per_g_k": {"100 K": 0.211, "150 K": 0.295, "200 K": 0.358, "250 K": 0.404, "300 K": 0.438, "400 K": 0.481, "500 K": 0.506, "600 K": 0.521}, "vibrational_entropy_at_300_k_j_per_k_and_mole_of_atoms": 23.5, "zero_point_energy_mev_per_atom": 62.5}, "vibrations": {"method": "Our sums over the same harmonic r²SCAN+rVV10 modes and Allen–Feldman diffusivities of our DFT code, with the cells pooled. A participation ratio is 1 where all atoms share a mode's energy equally.", "known_error": "They weren't checked against measurements. In four cells of various glasses, VASP's wavenumbers agreed within about 5 cm⁻¹ (root mean square). So small a cell describes the lowest band poorly, and overstates a localised mode's participation ratio.", "columns": ["per cent of the modes", "their mean diffusivity in mm²/s", "per cent of the conductivity at 300 K", "their mean participation ratio at Γ", "per cent of the infrared intensity at Γ, by the Born charges of every cell"], "by_wavenumber_per_cm": {"0 to 50": [4.4, 0.515, 12.8, 0.25, 0.4], "50 to 100": [11.1, 0.319, 19.7, 0.29, 1.7], "100 to 150": [10.4, 0.243, 13.8, 0.35, 2.9], "150 to 200": [9.7, 0.227, 11.6, 0.37, 4.3], "200 to 250": [8.4, 0.198, 8.5, 0.35, 5.3], "250 to 300": [7.7, 0.202, 7.6, 0.33, 8.4], "300 to 350": [6.7, 0.191, 6.0, 0.29, 8.2], "350 to 400": [6.5, 0.169, 4.8, 0.25, 8.0], "400 to 450": [6.0, 0.158, 3.8, 0.21, 7.1], "450 to 500": [5.1, 0.12, 2.3, 0.15, 5.9], "500 to 550": [3.8, 0.112, 1.5, 0.09, 6.1], "550 to 600": [2.7, 0.114, 0.9, 0.08, 9.4], "600 to 650": [3.4, 0.169, 1.6, 0.13, 10.5], "650 to 700": [4.2, 0.21, 2.2, 0.17, 10.3], "700 to 750": [4.3, 0.173, 1.7, 0.16, 6.5], "750 to 800": [4.1, 0.119, 1.0, 0.1, 3.8], "800 to 850": [1.5, 0.049, 0.1, 0.04, 1.1], "850 to 900": [0.1, 0.008, 0.0, 0.01, 0.1]}}, "dielectric_response": {"method": "Perturbation theory in r²SCAN+rVV10 by our DFT code, on a shifted 2×2×2 mesh, with the ions' part from the harmonic modes at Γ. One soft mode can dominate that part in a cell, so these are medians over every cell.", "known_error": "These weren't themselves checked against measurements. In 356 oxide cells both constants were a median 2% above those of a method in VASP, whose static constant erred by about 25% against measured oxides. That one was 1.6 to 1.8 times too high for five of nine films with much La or Zr, and only 0.4 to 0.6 of the four highest measured constants, those of Nb₂O₅, SrTa₂O₆, LaLuO₃ and a bismuth borate.", "electronic_dielectric_constant": 3.96, "static_dielectric_constant": 17.3, "mean_born_charges_e": {"Li": 1.13, "O": -1.96, "Te": 3.74, "Zn": 2.29}}, "run_times": ["r²SCAN+rVV10 relaxation, perturbation theory with a field and Allen–Feldman sums in our DFT code, 6 runs (95 to 104 atoms): 651 to 985 s each on 16 vCPUs (AMD EPYC)."]}